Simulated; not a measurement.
{"formula": "Fr3AmSb2O6", "space_group": "P-3m1", "property": "Mössbauer parameters", "of": {"nucleus": "121Sb"}, "method": {"name": "r²SCAN", "program": "dft", "known_error": "In our tests its isomer shifts missed 16 measured ones by 0.5 mm/s on average, and its quadrupole couplings missed 83 measured ones of various elements, three of them Sb's, by 10% in the median."}, "notes": ["The parameters are for atoms at rest. Velocities are for the γ ray of 37.13 keV. The coupling is eQVzz, for the ground level's tabulated quadrupole moment Q of −543 mb (Stone, IAEA, INDC(NDS)-0833, 2021).", "The hyperfine field rests on the calculated magnetic order, leaves out its orbital and dipolar parts, and isn't given as a value. At Sb in Pd₂MnSb it was 15% too large (Phys. Rev. C 13, OSTI 7362589).", "The isomer shift is against InSb, from the density at the nucleus by a straight line that is fitted to the measured shifts of 16 sites. In our tests that line put InSb itself at +0.47 mm/s, and not at zero. How well it ranks similar crystals hasn't been tested.", "Spin–orbit coupling is left out, which can move the gradients at and beside Am and Sb. In our tests it moved some heavy elements' by next to nothing, and Bi's in Bi₂Se₃ by over half.", "The gradients are those of the magnetic state, whose order, uneven filling of the orbitals or slight distortion can give a site a gradient or an asymmetry that the structure's symmetry forbids.", "The remaining notes are on the crystal's structure and ground state.", "Nearly all the compounds of Am and Fr from which the hull is built are copies of like elements' compounds, so a missing competing phase is likelier than usual.", "A partly filled 5f shell has several states in r²SCAN, and a calculation can end in one that is up to 0.1 eV per atom above the lowest, with another gap and another ranking of the magnetic orders. In our tests against measurement, r²SCAN bound trivalent americium too weakly, by about 0.8 eV for each Am atom, and tetravalent by 0.4. So it can make americium divalent where it really isn't.", "The ground state's moments on americium are the spins alone, without the orbital moments that spin–orbit coupling brings. In trivalent americium, the usual kind, the orbital moment cancels the spin, so americium may really have no moment.", "r²SCAN puts the filled 5f levels of americium too high and the empty ones too low, so the real gap may be much wider than r²SCAN's, as it was by 1.5 to 2 eV in our tests of three dioxides.", "The ground state's two gaps alone don't show whether spin–orbit coupling has inverted the bands.", "With spin–orbit coupling a gap in r²SCAN is usually too narrow, unless the bands are inverted, so it needn't be nearer the real one than the gap without.", "r²SCAN can choose the wrong magnetic order, or give one to a crystal that really has none."], "caution": "The crystal's structure or ground state is in some doubt; see the notes after the results.", "structure": {"cell": {"a": 6.421, "c": 8.069}, "sites": [["Fr", "1a", 0, 0, 0], ["Fr", "2d", "1/3", "2/3", 0.319], ["Am", "1b", 0, 0, 0.5], ["Sb", "2d", "1/3", "2/3", 0.7744], ["O", "6i", 0.1772, 0.8228, 0.6653]], "relaxed_in": "r²SCAN", "starting_structure": "a guess, made by putting other elements into another crystal's structure, with its cell estimated from like compounds, by learned potentials and a fit to DFT's volumes"}, "values": {"sites": {"Sb": {"isomer_shift_mm_per_s": 0.41, "quadrupole_coupling_mm_per_s": 12.22, "Vzz_1e21_V_per_m2": -27.9, "asymmetry": 0, "Vzz_axis": "along c", "contact_hyperfine_field_T": null}}}, "ground_state": {"method": "r²SCAN", "program": "dft", "energy_above_hull_meV_per_atom": 0, "magnetic_order": "ferromagnetic", "kind_of_order_is_decided_in_this_method": false}, "notes_on_the_results": {"notes": ["At Sb the calculation gives a contact hyperfine field of +5.0 T, counted as positive along the crystal's net spin moment.", "By Löwdin's projections, Sb's valence shell holds 1.51 s and 2.24 p electrons, of which the p orbital along the axis of Vzz holds 1.03 electrons, and the two across it 0.61 each on average. These counts move charge from anions to cations, so they compare only between sites with like neighbours, and to about 0.03 electron. In our tests such counts followed large changes of a gradient, but not always those of about 10%. In a few test crystals an s electron was worth about −19 mm/s of shift, and a p electron +1.", "The remaining notes are on the crystal's structure and ground state.", "The magnetic order is undecided, since the lowest states are too close to rank with confidence."]}, "run_times": {"this_property": ["r²SCAN single point with electric field gradients (12 atoms, 144 k-points, spin-polarised): 3.0 min on 4 vCPUs (Intel Xeon).", "r²SCAN single point (12 atoms, 144 k-points, spin-polarised): 3.5 min on 4 vCPUs (Intel Xeon).", "Together these used 26 vCPU-minutes."]}}